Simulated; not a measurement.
{"material": "amorphous SiO₂/largely crystalline HfO₂ with an oxide layer of 75% Ti and 25% Be", "family": "dipole layers between amorphous silica and largely crystalline hafnia", "design": {"dopant": "Ti", "codopant": "Be", "share": 25}, "added_cations_1e14_per_cm2": {"Be": 1.81, "Ti": 5.44}, "method": "Learned potentials made this structure. NEP89 quenched the two films, and PET-MAD relaxed them, and then, with every mass set to 25 u, melted the middle of the stack at 5000 K, held it at 3200 K for 4.5 ps, cooled it to 1400 K in 9 ps and then to 100 K, and relaxed it. r²SCAN at 500 eV (PAW, Γ point, dipole correction) then relaxed it for up to 12 steps, towards 0.12 eV/Å. Atoms tagged 0 stayed where the potentials put them, and those tagged 2 moved as one body. The undoped stacks' and crystalline oxides' values were calculated beforehand in the DFT code, with the same PAW files. A threshold shift is the vacuum step of a blank, which is the same stack with a layer of HfO₂, less this stack's.", "check_against_measurements": "This method missed its check: for six elements, differences between mean shifts were 0.32 V off, where 0.25 was allowed and predicting no change gives 0.44. That supports a large change's direction, and not its size. The other quantities are unchecked. No measured shift was compared for Be. Measured with Ti alone, in other stacks: about +0.25 V for 1 nm of its oxide (Maeng et al., Applied Physics Letters 96, 082905, 2010).", "limits": "There is no silicon channel, gate metal or fixed charge, and the layer was put at the interface by hand. The potentials have no explicit long-range electrostatics. PET-MAD's energies favour large dipoles more than r²SCAN's do, so it probably exaggerates differences between layers. The slab's free faces can set its gap. The melt's height is fixed by an assumed volume for each oxide, which the added thickness mostly repeats.", "note": "This is one small glass. Its step scatters from glass to glass by 0.6 to 1.2 V, depending on the layer, so only the mean of many is a prediction. A state's shares are as the DFT code divides it among the atoms, and another division would give other shares.", "zero_of_the_shifts": "The blank only adds HfO₂ to HfO₂, which should shift nothing, yet its vacuum step lies 0.26 ± 0.05 V from that of the stack with no layer, for an unknown cause. So the zero of these shifts is unsure by about that much, and those from the blank were mostly more negative than the measured ones. This layer's mean shift is negative from the blank and positive from the stack with no layer, so the calculation doesn't show which way it moves a threshold.", "threshold_shift_of_all_cells_V": {"mean": -0.066, "standard_error": 0.066, "cells": 126, "mean_from_the_stack_with_no_layer": 0.199}, "r2SCAN": {"vacuum_step_hafnia_less_silica_eV": -0.637, "slab_gap_eV": 2.849, "highest_filled_state_shares": {"O": 0.95, "Si": 0.0, "Hf": 0.05, "Ti": 0.0, "Be": 0.0}, "lowest_empty_state_shares": {"O": 0.2, "Si": 0.02, "Hf": 0.0, "Ti": 0.78, "Be": 0.0}, "threshold_shift_V": -0.988, "largest_force_left_eV_per_angstrom": 0.119, "dopants": {"Be": {"effective_coordination_number": 3.54, "oxygen_bond_angstrom": 1.609, "share_of_its_oxygens_on_Si": 0.12, "share_of_its_oxygens_on_Hf": 0.88}, "Ti": {"effective_coordination_number": 4.02, "oxygen_bond_angstrom": 1.85, "share_of_its_oxygens_on_Si": 0.23, "share_of_its_oxygens_on_Hf": 0.77}}, "Si_O_Si_bridges": 43, "oxygens_on_one_Si": 10, "O_O_bonds": 0}, "structure_from_the_learned_potentials": {"cell_angstrom": [10.5, 10.5, 29.0], "elements": "O Si O O O O O O O O O O O Si Si Si O O Si Si O O O O Si Si O Si Si O Si O Si O O O O Si O Si Si O O O Si O O O O O Si O O O O O O O Si O Si O Si O O Si Si Si Si O O O O Hf O O O Hf O O O Hf O O Hf O O Hf Hf O O Hf O O O O Hf O O O O Hf Hf O Hf O Hf Hf O Hf O O O Hf O O Hf O O Hf O O O Hf Hf O Hf O O O O Hf Hf O O Hf O O O O O Hf O O Ti O O O Ti O O O Ti Ti Ti O O O Be O O O O O Be Ti", "tags": "1001100011101111001100100000111001101100011111010110100111100001110011001211212221112211222111111221212222212112122211212211211122122112211122211111111111111111111111", "positions_angstrom": [[6.845, 7.952, 12.386], [8.002, 7.991, 6.262], [7.133, 3.147, 7.633], [8.083, 6.5, 9.733], [1.058, 6.24, 10.779], [8.863, 3.274, 5.726], [6.727, 7.056, 5.876], [1.797, 2.548, 8.712], [9.578, 7.453, 12.286], [3.345, 4.94, 14.04], [5.32, 3.512, 11.394], [3.029, 1.208, 6.798], [0.824, 9.174, 11.568], [5.672, 9.109, 12.364], [9.528, 3.427, 12.022], [2.088, 5.762, 14.612], [7.755, 9.486, 5.601], [6.931, 1.698, 5.377], [4.972, 5.111, 11.615], [4.183, 7.998, 14.902], [6.109, 5.636, 8.009], [7.339, 0.576, 7.737], [10.274, 3.276, 10.574], [2.779, 5.827, 8.614], [5.842, 5.8, 6.422], [6.678, 1.872, 8.504], [9.803, 2.257, 8.181], [6.895, 0.259, 6.178], [3.824, 9.313, 9.898], [1.006, 6.008, 13.431], [0.149, 6.195, 12.118], [10.271, 7.116, 8.394], [10.006, 3.238, 6.863], [2.897, 10.467, 10.533], [5.698, 6.063, 10.514], [5.298, 10.439, 6.18], [7.355, 4.18, 9.951], [6.83, 3.049, 10.984], [10.113, 4.796, 7.309], [2.876, 5.554, 7.014], [8.895, 7.682, 9.052], [6.924, 1.725, 10.082], [7.948, 2.964, 12.136], [5.131, 9.186, 10.84], [9.72, 8.998, 11.654], [5.27, 6.853, 15.284], [8.03, 8.326, 7.847], [3.429, 5.478, 11.275], [1.516, 6.285, 6.429], [4.505, 8.611, 13.426], [1.501, 0.133, 11.32], [4.183, 9.732, 8.346], [6.382, 10.473, 12.785], [0.881, 2.665, 6.214], [4.234, 6.1, 6.291], [9.138, 8.833, 10.151], [5.881, 5.398, 12.978], [1.682, 0.85, 12.735], [2.59, 6.356, 10.149], [3.01, 3.944, 6.821], [10.464, 6.344, 6.97], [6.355, 4.455, 5.606], [4.367, 0.51, 7.384], [9.383, 5.105, 12.132], [0.485, 0.859, 10.26], [6.796, 5.591, 9.447], [2.219, 2.569, 7.132], [7.271, 3.165, 6.021], [0.35, 2.241, 9.448], [3.044, 7.896, 10.028], [9.401, 7.14, 5.964], [5.075, 1.674, 8.286], [0.402, 7.26, 19.999], [9.199, 10.141, 23.196], [4.332, 7.36, 19.992], [9.466, 0.226, 17.739], [5.698, 8.677, 21.802], [9.09, 6.317, 19.418], [2.199, 0.9, 21.616], [2.2, 3.425, 21.804], [7.449, 0.934, 23.571], [7.171, 6.902, 16.47], [8.474, 1.563, 14.973], [2.071, 7.168, 17.879], [7.448, 7.559, 22.092], [3.947, 6.185, 23.563], [0.387, 5.068, 18.704], [5.657, 1.264, 19.208], [2.199, 10.142, 23.197], [3.95, 8.993, 23.623], [9.197, 0.894, 21.612], [5.861, 8.542, 19.185], [7.521, 7.59, 20.014], [0.719, 2.165, 15.582], [0.381, 1.799, 19.946], [7.582, 4.973, 19.662], [7.672, 3.068, 16.25], [3.949, 0.935, 23.567], [2.199, 8.675, 21.805], [6.593, 8.708, 17.261], [5.7, 6.151, 21.61], [2.207, 1.178, 19.373], [3.949, 2.31, 22.096], [9.199, 3.42, 21.807], [5.699, 4.894, 23.192], [7.446, 3.744, 23.622], [3.947, 7.561, 22.094], [9.031, 1.18, 19.362], [7.448, 8.993, 23.619], [5.093, 4.746, 14.998], [5.851, 2.831, 15.071], [0.45, 3.742, 23.622], [7.944, 6.554, 14.495], [5.7, 10.143, 23.196], [9.2, 8.672, 21.804], [0.446, 6.183, 23.572], [7.739, 10.262, 16.867], [5.693, 3.597, 18.703], [9.202, 6.144, 21.611], [2.146, 8.889, 16.829], [2.193, 6.149, 21.613], [3.949, 3.744, 23.622], [3.889, 2.177, 19.987], [0.442, 3.786, 16.997], [0.448, 7.555, 22.097], [3.981, 4.291, 16.572], [5.444, 5.498, 19.624], [1.292, 9.87, 15.323], [0.449, 8.991, 23.623], [7.448, 6.186, 23.563], [4.618, 10.086, 19.281], [2.198, 4.893, 23.195], [7.448, 2.307, 22.097], [8.775, 3.037, 18.096], [7.404, 2.269, 20.019], [0.449, 2.307, 22.096], [5.699, 3.427, 21.801], [1.971, 2.787, 18.06], [3.432, 4.939, 19.263], [6.806, 4.887, 16.222], [5.701, 0.901, 21.615], [9.199, 4.892, 23.196], [0.447, 0.932, 23.567], [5.873, 6.597, 18.095], [1.715, 0.95, 14.585], [3.979, 9.077, 16.099], [9.402, 3.839, 15.648], [7.271, 10.33, 19.175], [7.677, 6.457, 12.85], [6.748, 1.527, 17.307], [10.279, 2.822, 13.246], [8.322, 9.283, 15.161], [7.852, 0.04, 13.966], [1.798, 6.174, 19.301], [3.805, 3.461, 18.101], [2.671, 7.281, 14.986], [6.23, 0.108, 15.315], [1.368, 5.103, 15.89], [9.89, 2.582, 14.718], [8.8, 6.8, 17.534], [3.451, 1.249, 14.918], [9.054, 10.1, 12.584], [4.282, 1.597, 17.563], [1.896, 10.126, 18.279], [7.511, 3.566, 19.102], [5.019, 1.314, 15.822]]}, "structure_after_r2SCAN": {"cell_angstrom": [10.5, 10.5, 29.0], "elements": "O Si O O O O O O O O O O O Si Si Si O O Si Si O O O O Si Si O Si Si O Si O Si O O O O Si O Si Si O O O Si O O O O O Si O O O O O O O Si O Si O Si O O Si Si Si Si O O O O Hf O O O Hf O O O Hf O O Hf O O Hf Hf O O Hf O O O O Hf O O O O Hf Hf O Hf O Hf Hf O Hf O O O Hf O O Hf O O Hf O O O Hf Hf O Hf O O O O Hf Hf O O Hf O O O O O Hf O O Ti O O O Ti O O O Ti Ti Ti O O O Be O O O O O Be Ti", "tags": "1001100011101111001100100000111001101100011111010110100111100001110011001211212221112211222111111221212222212112122211212211211122122112211122211111111111111111111111", "positions_angstrom": [[7.009, 8.078, 12.257], [8.002, 7.991, 6.262], [7.133, 3.147, 7.633], [8.058, 6.547, 9.78], [1.123, 6.294, 10.725], [8.863, 3.274, 5.726], [6.727, 7.056, 5.876], [1.797, 2.548, 8.712], [9.71, 7.52, 12.22], [3.61, 5.107, 13.926], [5.373, 3.552, 11.448], [3.029, 1.208, 6.798], [0.946, 9.216, 11.513], [5.858, 9.25, 12.256], [9.619, 3.495, 11.975], [2.34, 5.914, 14.512], [7.755, 9.486, 5.601], [6.931, 1.698, 5.377], [5.006, 5.152, 11.632], [4.424, 8.166, 14.803], [6.109, 5.636, 8.009], [7.339, 0.576, 7.737], [10.298, 3.341, 10.505], [2.779, 5.827, 8.614], [5.842, 5.8, 6.422], [6.678, 1.872, 8.504], [9.803, 2.257, 8.181], [6.895, 0.259, 6.178], [3.898, 9.341, 9.901], [1.202, 6.138, 13.371], [0.28, 6.264, 12.097], [10.271, 7.116, 8.394], [10.006, 3.238, 6.863], [2.986, 10.514, 10.514], [5.652, 6.096, 10.469], [5.298, 10.439, 6.18], [7.356, 4.224, 9.948], [6.872, 3.089, 10.996], [10.113, 4.796, 7.309], [2.876, 5.554, 7.014], [8.895, 7.682, 9.052], [6.943, 1.771, 10.081], [8.039, 3.031, 12.109], [5.264, 9.286, 10.752], [9.842, 9.052, 11.574], [5.56, 7.065, 15.156], [8.03, 8.326, 7.847], [3.455, 5.477, 11.268], [1.516, 6.285, 6.429], [4.698, 8.79, 13.329], [1.595, 0.19, 11.295], [4.183, 9.732, 8.346], [6.574, 10.62, 12.65], [0.881, 2.665, 6.214], [4.234, 6.1, 6.291], [9.211, 8.862, 10.098], [6.057, 5.512, 12.879], [1.808, 0.931, 12.689], [2.661, 6.38, 10.142], [3.01, 3.944, 6.821], [10.464, 6.344, 6.97], [6.355, 4.455, 5.606], [4.367, 0.51, 7.384], [9.522, 5.169, 12.112], [0.532, 0.897, 10.27], [6.781, 5.627, 9.451], [2.219, 2.569, 7.132], [7.271, 3.165, 6.021], [0.358, 2.257, 9.437], [3.163, 7.907, 10.051], [9.401, 7.14, 5.964], [5.075, 1.674, 8.286], [0.75, 7.514, 19.812], [9.565, 10.424, 23.011], [4.708, 7.619, 19.811], [9.816, 0.473, 17.59], [6.064, 8.96, 21.617], [9.439, 6.554, 19.245], [2.565, 1.183, 21.431], [2.566, 3.708, 21.619], [7.815, 1.217, 23.386], [7.505, 7.149, 16.302], [8.736, 1.667, 14.934], [2.427, 7.306, 17.742], [7.814, 7.842, 21.907], [4.313, 6.468, 23.378], [0.705, 5.268, 18.597], [6.015, 1.513, 19.059], [2.565, 10.425, 23.012], [4.316, 9.276, 23.438], [9.563, 1.177, 21.428], [6.22, 8.804, 19.018], [7.893, 7.85, 19.823], [0.976, 2.304, 15.499], [0.744, 2.053, 19.756], [7.941, 5.219, 19.507], [7.956, 3.3, 16.122], [4.315, 1.218, 23.382], [2.565, 8.958, 21.62], [6.967, 8.951, 17.111], [6.066, 6.434, 21.426], [2.572, 1.413, 19.21], [4.315, 2.593, 21.911], [9.565, 3.703, 21.622], [6.065, 5.177, 23.007], [7.812, 4.027, 23.437], [4.313, 7.844, 21.909], [9.388, 1.431, 19.214], [7.814, 9.276, 23.434], [5.374, 4.962, 14.923], [6.119, 3.05, 14.941], [0.816, 4.024, 23.437], [8.17, 6.674, 14.318], [6.066, 10.426, 23.011], [9.566, 8.955, 21.619], [0.812, 6.466, 23.387], [8.091, 10.522, 16.717], [6.074, 3.851, 18.504], [9.568, 6.427, 21.426], [2.436, 9.053, 16.758], [2.559, 6.432, 21.428], [4.315, 4.027, 23.437], [4.245, 2.45, 19.806], [0.697, 3.944, 16.897], [0.814, 7.838, 21.912], [4.251, 4.604, 16.481], [5.819, 5.761, 19.462], [1.54, 10.006, 15.261], [0.815, 9.274, 23.438], [7.814, 6.468, 23.378], [4.97, 10.347, 19.096], [2.564, 5.176, 23.01], [7.814, 2.59, 21.912], [9.121, 3.293, 17.925], [7.763, 2.531, 19.842], [0.815, 2.59, 21.911], [6.065, 3.71, 21.616], [2.315, 3.025, 17.9], [3.8, 5.168, 19.17], [7.113, 5.116, 16.086], [6.067, 1.184, 21.43], [9.565, 5.175, 23.011], [0.813, 1.215, 23.382], [6.223, 6.844, 17.922], [1.962, 1.073, 14.522], [4.25, 9.239, 16.009], [9.686, 3.997, 15.471], [7.628, 10.582, 19.036], [7.815, 6.557, 12.695], [7.07, 1.744, 17.168], [10.431, 2.867, 13.143], [8.546, 9.418, 15.009], [8.046, 0.196, 13.849], [2.127, 6.363, 19.193], [4.13, 3.718, 17.989], [2.926, 7.432, 14.872], [6.497, 0.312, 15.19], [1.637, 5.249, 15.793], [10.142, 2.677, 14.64], [9.144, 6.992, 17.342], [3.717, 1.401, 14.786], [9.209, 10.202, 12.462], [4.602, 1.854, 17.414], [2.246, 10.317, 18.183], [7.81, 3.822, 18.933], [5.284, 1.528, 15.681]]}, "run_times": ["melt and quench of 2 cells with the learned potential PET-MAD, 64 runs (166 atoms): 2,324 to 5,666 s each on 4 vCPUs (AMD EPYC, Intel Xeon).", "r²SCAN relaxation, 128 runs (166 atoms): 115 to 806 s each on 16 vCPUs (AMD EPYC, Intel Xeon).", "HSE06 single point, 4 runs (166 atoms): 637 to 804 s each on 16 vCPUs (AMD EPYC, Intel Xeon)."]}